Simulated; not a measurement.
{"formula": "Cu3Co(PO4)4", "space_group": "Pm", "property": "relaxed structure and formation energy", "method": {"name": "r²SCAN+U (U = 2.3 eV on Co)", "program": "dft", "known_error": "On oxides and halides with a U in our tests, it missed measured formation enthalpies by 0.03 eV per atom and volumes by 1% on average. Its competing phases and elements may have used one too. Put on one zero, their energies agreed within 0.13 meV per atom in nine of ten, but about one magnetic run in fifty ended in another state."}, "notes": ["A learned potential took the relaxation's first steps, and DFT finished it. No distortion of lower symmetry was looked for, except any that an order of spins or orbitals brings, so the crystal may be unstable against one.", "The hull is built from a list of measured and predicted phases of these elements, in the same method. Most of those were relaxed by a learned potential and then loosely by DFT, which in a few left the potential's cell as it was.", "The energies of the metals with a U, and of O₂, F₂ and Cl₂, each have a shift that is fitted to measured formation enthalpies.", "A label such as Cu1 counts that element's sites, in the structure's order.", "The formation energy is relative to fcc Cu, Co's fitted energy, black P (measured enthalpies usually start from red P or else from white P, which lies higher) and O₂'s fitted energy.", "Our list of phases has no other structure of this formula, so none was compared.", "r²SCAN binds monovalent Cu in oxides too weakly against divalent Cu and the metal, by about 0.1 eV for each Cu atom in our test against measurement. So it makes Cu₂O unstable against CuO and Cu, though the real one is stable.", "Its gap is called direct or indirect in the zone of the magnetic cell, which is twice as large as the crystal's primitive cell and folds its bands.", "In our tests on oxides, the gap in r²SCAN with a U missed measured ones by 0.5 eV on average, and was about as often too wide as too narrow.", "r²SCAN+U can choose the wrong magnetic order, or give one to a crystal that really has none."], "caution": "Some of these results are doubtful; see the notes after them.", "structure": {"cell": {"a": 5.023, "b": 5.906, "c": 9.932, "beta": 93.37}, "sites": [["Cu", "1a", 0, 0, 0], ["Cu", "1a", 0.2311, 0, 0.5], ["Cu", "1b", 0.5038, 0.5, 0.8791], ["Co", "1b", 0.8253, 0.5, 0.3939], ["P", "1a", 0.42, 0, 0.8046], ["P", "1a", 0.805, 0, 0.2919], ["P", "1b", 0.327, 0.5, 0.5799], ["P", "1b", 0.9561, 0.5, 0.0812], ["O", "1a", 0.1094, 0, 0.326], ["O", "1a", 0.1221, 0, 0.8288], ["O", "1a", 0.4481, 0, 0.6509], ["O", "1a", 0.7739, 0, 0.1375], ["O", "1b", 0.0188, 0.5, 0.2328], ["O", "1b", 0.2736, 0.5, 0.7303], ["O", "1b", 0.62, 0.5, 0.5586], ["O", "1b", 0.6516, 0.5, 0.0527], ["O", "2c", 0.0922, 0.2992, 0.0132], ["O", "2c", 0.1585, 0.3066, 0.5067], ["O", "2c", 0.5775, 0.1986, 0.87], ["O", "2c", 0.6733, 0.2095, 0.3523]], "relaxed_in": "r²SCAN+U (U = 2.3 eV on Co)", "before_relaxation": {"source": "a calculated one from the Materials Project", "space_group": "Pm", "cell": {"a": 5.133, "b": 5.986, "c": 9.998, "beta": 92.93}, "sites": [["Cu", "1a", 0, 0, 0], ["Cu", "1a", 0.2319, 0, 0.498], ["Cu", "1b", 0.5077, 0.5, 0.8787], ["Co", "1b", 0.8122, 0.5, 0.3969], ["P", "1a", 0.4313, 0, 0.8011], ["P", "1a", 0.8001, 0, 0.2926], ["P", "1b", 0.3109, 0.5, 0.582], ["P", "1b", 0.9573, 0.5, 0.0851], ["O", "1a", 0.1004, 0, 0.3237], ["O", "1a", 0.1382, 0, 0.8284], ["O", "1a", 0.4569, 0, 0.6469], ["O", "1a", 0.7658, 0, 0.1375], ["O", "1b", 0.0121, 0.5, 0.2372], ["O", "1b", 0.2657, 0.5, 0.7342], ["O", "1b", 0.5997, 0.5, 0.5579], ["O", "1b", 0.6588, 0.5, 0.0534], ["O", "2c", 0.0979, 0.3001, 0.019], ["O", "2c", 0.1425, 0.3068, 0.5117], ["O", "2c", 0.5901, 0.198, 0.8648], ["O", "2c", 0.6682, 0.2082, 0.3535]]}}, "values": {"formation_energy_eV_per_atom": -1.716, "energy_above_hull_meV_per_atom": 87, "band_gap_eV": 0.07, "gap_is_direct": true, "least_direct_gap_eV": 0.07, "density_g_per_cm3": 3.55, "volume_Å3_per_atom": 12.26, "magnetic_order": "antiferromagnetic", "kind_of_order_is_decided_in_this_method": false, "net_moment_μB_per_formula_unit": 0.0, "dimensions_of_bonding": 3, "is_polar": true, "nearest_neighbours_Å": {"P–O": 1.5, "Cu–O": 1.8, "Co–O": 1.91}, "neighbours": {"Cu1, Cu2 and Cu3": "4 O at 1.80 to 1.85 Å [CuO₄, with angles of 88 to 164°]", "Co": "6 O (4 at 1.91 to 1.98 and 2 at 2.27 Å)", "P1, P2, P3 and P4": "4 O at 1.50 to 1.57 Å", "O1, O2, O3, O4, O6, O8, O9 and O11": "1 P at 1.53 to 1.55 Å and 1 Cu at 1.80 to 1.84 Å (P–O–Cu 119 to 138°)", "O5, O7 and O12": "1 P at 1.50 to 1.54 Å and 1 Co at 1.91 to 1.98 Å (P–O–Co 129 to 138°)", "O10": "1 P at 1.57 Å, 1 Cu at 1.85 Å (P–O–Cu 129°) and 1 Co at 2.27 Å"}, "shortest_distances_of_other_pairs_Å": {"Cu–Co": 3.71}, "lowest_mixture_of_other_formulas": [{"formula": "Cu2P2O7", "space_group": "C2/c", "share_of_atoms": 0.458, "formation_energy_eV_per_atom": -1.905, "structure_is_from": "the Materials Project"}, {"formula": "CuCoP2O7", "space_group": "P2_1/c", "share_of_atoms": 0.458, "formation_energy_eV_per_atom": -2.027, "structure_is_by_analogy": true}, {"formula": "O2", "share_of_atoms": 0.083}], "energy_above_that_mixture_meV_per_atom": 87}, "notes_on_the_results": {"notes": ["Through their 4 O, Cu1 and Cu3 each share corners with 4 P. Through its 4 O, Cu2 shares corners with 2 Co and 4 P. Through its 6 O, Co shares an edge with 1 P, and corners with 2 Cu and 4 P. Through its 4 O, each P shares an edge with 0 to 1 Co, and corners with 2 to 4 Cu and 0 to 2 Co.", "Occupations of the d shells' natural orbitals, out of 1 for each spin, with U = 2.3 eV on Co: Co, majority 1.00 × 2, 0.99 × 3 and minority 1.00, 0.35, 0.24, 0.15, 0.13.", "The electrons with a U may settle in several states, and this is the lowest that a search found in this cell."]}, "run_times": {"relaxation_and_ground_state": ["The learned potential PET-OMat, first guess at the structure, which DFT may not use (24 atoms): 11 s on 4 vCPUs (AMD EPYC).", "r²SCAN+U single point, 21 runs: from 13 s (24 atoms, 96 k-points, light settings) to 3.1 min (48 atoms, 180 k-points, spin-polarised) on 16 vCPUs (AMD EPYC), summing to 16 min.", "r²SCAN+U single point, 2 runs (24 atoms, 36 k-points, spin-polarised): 43 to 61 s each on 4 vCPUs (AMD EPYC).", "r²SCAN+U search for the lowest filling of the orbitals, 2 runs (24 atoms, 12 k-points, spin-polarised, light settings): 1.7 to 4.8 min each on 4 vCPUs (AMD EPYC).", "r²SCAN+U search for the lowest filling of the orbitals (48 atoms, 9 k-points, spin-polarised, light settings): 24 s on 16 vCPUs (AMD EPYC).", "r²SCAN+U relaxation, 2 runs (24 atoms, 140 k-points, spin-polarised): 92 s (7 steps) and 2.1 min (8 steps) on 16 vCPUs (AMD EPYC).", "r²SCAN+U single point with band energies, 2 runs (48 atoms, 180 k-points, spin-polarised): 3.0 min (bands at 18 k-points) and 5.4 min (bands at 131 k-points) on 16 vCPUs (AMD EPYC).", "Together these used 8.2 vCPU-hours."]}}